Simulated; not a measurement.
{"formula": "LiLa2ReO6", "space_group": "P2_1/c", "property": "altermagnetism and spin splitting", "method": {"name": "r²SCAN", "program": "dft", "known_error": "Its classing of a given order agreed with a second analysis for all 137 antiferromagnets in our tests, so it is as sure as the calculated order and structure."}, "notes": ["These values belong to the calculated collinear order, which may well not be the real one, and another order would have others.", "In the calculated order, spins are opposed in half of the Re–Re pairs at 5.57 Å and in 2/3 at 5.61 Å. The real crystal's pattern can be another.", "The values leave out spin–orbit coupling.", "The remaining notes are on the crystal's structure and ground state.", "The magnetic orders were compared without spin–orbit coupling, which is strong on Re, and can change which is lowest.", "r²SCAN can choose the wrong magnetic order, or give one to a crystal that really has none."], "caution": "The crystal's structure or ground state is in some doubt; see the notes after the results.", "values": {"is_altermagnet": false, "largest_spin_moment_within_a_sphere_μB": 0.85, "best_other_order_less_best_altermagnet_meV_per_magnetic_atom": -10}, "structure": {"cell": {"a": 5.603, "b": 5.715, "c": 9.555, "beta": 125.19}, "sites": [["Li", "2a", 0, 0, 0], ["La", "4e", 0.2337, 0.0508, 0.747], ["Re", "2d", 0.5, 0, 0.5], ["O", "4e", 0.1653, 0.1995, 0.4541], ["O", "4e", 0.2637, 0.7224, 0.4551], ["O", "4e", 0.3449, 0.0192, 0.259]], "relaxed_in": "r²SCAN", "starting_structure": "a calculated one from the Materials Project"}, "ground_state": {"method": "r²SCAN", "program": "dft", "energy_above_hull_meV_per_atom": 35, "magnetic_order": "antiferromagnetic"}, "notes_on_the_results": {"notes": ["It isn't an altermagnet, since a translation takes one spin's atoms to the other's, which makes the two spins' bands the same at every k-point. Of the orders that were searched, the best altermagnet lies 10 meV per Re higher. That compares the best order of each sort on the structure and k-points of the search's rougher runs, and so leaves out what each gains by relaxing.", "The remaining notes are on the crystal's structure and ground state.", "Without a U, the gap in r²SCAN of a compound with moments on an open d shell can be several times too narrow."]}}